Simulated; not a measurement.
{"formula": "PtSbAs", "space_group": "P2_13", "property": "refractive index and optical absorption", "method": {"name": "r²SCAN by independent particles, moved to HSE06's gap, without excitons, local fields, phonons or spin–orbit coupling", "program": "dft", "known_error": "In our tests on 54 crystals with direct gaps over 1.2 eV, it missed the refractive index measured below the gap by 3% on average, while Abbe numbers were about a quarter too high, and absorption near the edge was often only half the measured."}, "notes": ["If p, d or f levels of Pt and Sb form a band edge, spin–orbit coupling mixes them, which can brighten a weak or forbidden transition, though not one that parity forbids.", "The onsets share the error of HSE06's gap. In our tests on nine compounds of Pd, Pt or Ir without moments, none an oxide, fluoride or chloride, HSE06 missed the measured gap by 0.3 eV on average, either way.", "Coordinates of k are in the reciprocal axes of the conventional cell."], "caution": "Some of these results are doubtful; see the notes after them.", "values": {"refractive_index_at_long_wavelengths": 5.11, "electronic_permittivity": 26.1, "refractive_index_at_589_nm": 5.42, "abbe_number": null, "onset_of_direct_absorption_at_1_per_μm_eV": 0.8, "onset_above_band_gap_eV": 0.45, "onset_of_direct_absorption_at_10_per_μm_eV": 1.11, "direct_absorption_at_589_nm_per_μm": 50, "efficiency_of_an_ideal_solar_cell_0.5_μm_thick_by_direct_absorption_percent": 5.6}, "structure": {"cell": {"a": 6.26}, "sites": [["Pt", "4a", 0.0088, 0.0088, 0.0088], ["Sb", "4a", 0.3801, 0.3801, 0.3801], ["As", "4a", 0.621, 0.621, 0.621]], "relaxed_in": "r²SCAN", "starting_structure": "a guess, made by putting other elements into another crystal's structure, and relaxing or resizing it with learned potentials"}, "ground_state": {"method": "r²SCAN", "program": "dft", "energy_above_hull_meV_per_atom": 19, "magnetic_order": "none"}, "notes_on_the_results": {"notes": ["Every transition is moved up by 0.14 eV, which makes the least direct gap 0.78 eV, as in HSE06. The band gap in HSE06 is 0.35 eV, and without phonons nothing is absorbed between the two.", "The transition across r²SCAN's least direct gap, at a point near k = (0.21, 0, 0), is weak: its Kane energy 2|p|²/m is 0.39 eV, as a mean over polarisations. The first transition at that point whose mean Kane energy is 1 eV or more lies 1.76 eV higher.", "Up to 8 eV, the mean ε₂, smoothed by 0.1 eV, has peaks of 19 at 1.3 eV and 30 at 2.7 eV.", "Light of 589 nm lies above the direct gap, so the index there is the real part of a complex one, which we haven't tested and which can change fast with the wavelength. The index doesn't rise from 656 nm to 486, where it is 5.61 and 4.85, so it has no Abbe number.", "Sunlight (AM1.5G) offers 67.7 mA/cm² above the band gap of 0.35 eV, of which a film 500 nm thick on a mirror, with no reflection at its front, absorbs 54.3 by direct transitions. With only the radiative loss of a perfect absorber with that gap, a film's efficiency would be 5.6%.", "The remaining notes are on the crystal's structure and ground state.", "Without spin–orbit coupling, a narrow gap in r²SCAN of a compound of Sb, Te, Hg or Tl can be too wide as well as too narrow."]}, "run_times": {"this_property": ["HSE06 single point with band energies, 3 runs (12 atoms, 54 k-points): from 33 s (bands at 6 k-points) to 42 s (bands at 7 k-points) on 16 vCPUs (AMD EPYC), summing to 1.9 min.", "r²SCAN single point with independent-particle optics (12 atoms, 128 k-points, 164 bands, k·p interpolation between the k-points): 54 s on 4 vCPUs (AMD EPYC).", "r²SCAN single point with independent-particle optics (12 atoms, 128 k-points, 1 k-point for the optics, 38 empty bands): 23 s on 4 vCPUs (AMD EPYC).", "Together these used 35 vCPU-minutes."]}}